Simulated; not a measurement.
{"formula": "Li2AcInS4", "space_group": "I-42m", "property": "band gap", "method": {"name": "HSE06, without phonons or spin–orbit coupling, but for the values that name the coupling", "program": "dft", "known_error": "In our tests on 150 semiconductors to which it gave 1 to 4 eV, HSE06 missed the measured gap by 0.3 eV on average, and was up to about 1 eV too narrow in ionic ones."}, "notes": ["HSE06's band edges were sought on its k-mesh, at points where the ground state's bands lie at or near their edges, and where its own levels pointed to a narrower gap. So a place that symmetry doesn't fix is usually taken from those bands, and is only rough.", "The change that spin–orbit coupling makes to the gap is from HSE06 made self-consistent with it.", "Coordinates of k are in the reciprocal axes of the conventional cell."], "structure": {"cell": {"a": 6.748, "c": 7.817}, "sites": [["Li", "4d", 0, 0.5, 0.25], ["In", "2a", 0, 0, 0], ["Ac", "2b", 0, 0, 0.5], ["S", "8i", 0.2117, 0.2117, 0.1793]], "relaxed_in": "r²SCAN", "starting_structure": "a calculated one from the Alexandria database"}, "values": {"band_gap_eV": 3.46, "gap_type": "indirect", "valence_top_at": "zone-boundary point k = (0, 0, 1)", "conduction_bottom_at": "near k = (0.33, 0, 0)", "least_direct_gap_eV": 3.91, "least_direct_gap_at": "near k = (0.33, 0, 0)", "band_gap_with_spin_orbit_eV": 3.43, "least_direct_gap_with_spin_orbit_eV": 3.84}, "ground_state": {"method": "r²SCAN", "program": "dft", "energy_above_hull_meV_per_atom": 23, "band_gap_eV": 2.93, "band_gap_with_spin_orbit_eV": 2.9, "magnetic_order": "none"}, "run_times": {"this_property": ["HSE06 single point with band energies, 2 runs (8 atoms): 11 s (75 k-points, bands at 3 k-points) and 18 s (3×3×3 k-mesh, bands at 2 k-points) on 16 vCPUs.", "HSE06+SOC single point with band energies (8 atoms, 3×3×3 k-mesh, bands at 2 k-points): 2.4 min on 32 vCPUs (Intel Xeon).", "Together these used 84 vCPU-minutes."]}}